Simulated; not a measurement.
{"formula": "HfCuGe", "space_group": "P6_3/mmc", "property": "orbital make-up of the electronic states", "method": {"name": "r²SCAN, with Löwdin's projections of the states", "program": "our DFT code", "known_error": "In our tests on 61 crystals, our DFT code and VASP agreed within 0.05 eV on a centre and 1 point on a share nine times in ten, but another choice of orbitals often changes a share by 10 to 60% of itself, and typically moves a centre by 0.1 eV, or by 0.3 for an early metal's d and 0.7 for a metal's p."}, "notes": ["Our DFT code projects the states on free atoms' orbitals, made orthogonal by Löwdin's method, and our own script averages over energy, so counts and shares are approximate.", "A shell's centre is the mean energy of the middle 80% of its filled states, over all its element's atoms, and its marks are the means around their 10% and 90% points. Its count includes its share of the bonds, so a formally empty shell has one too.", "Energies are from the Fermi level, and states are counted down to −12 eV, or −17 for Hf 5d, Ge 4s and Ge 4p. A shell may have gaps between its marks, so its centre is a mean and needn't be a level. Weight in a distant band can pull a mark far out, and the centre too.", "Densities of states are of both spins, and are converged to about 5%, except beside narrow peaks and in dips. Those at the Fermi level are averaged over about 0.1 eV, so beside a steep edge they take in its tail.", "The rest of the states lies in shells that aren't named, such as most elements' outer s, or in no orbital, as between the atoms. Most metals' empty p shells aren't projected on, so their neighbours' counts and shares take in part of that weight.", "These states are calculated without spin–orbit coupling, which would split Hf 5d."], "caution": "The crystal's structure or ground state is in some doubt; see the notes after the results.", "structure": {"cell": {"a": 4.101, "c": 6.524}, "sites": [["Hf", "2a", 0, 0, 0], ["Cu", "2c", "1/3", "2/3", 0.25], ["Ge", "2d", "1/3", "2/3", 0.75]], "relaxed_in": "r²SCAN", "starting_structure": "a guess, made by putting other elements into a known structure and scaling its cell"}, "values": {"filled_shells": {"Hf 5d": {"electrons_per_atom": 3.3, "centre_eV": -2.8, "lower_mark_eV": -7.6, "upper_mark_eV": -0.4}, "Cu 3d": {"electrons_per_atom": 9.7, "centre_eV": -3.92, "lower_mark_eV": -4.9, "upper_mark_eV": -2.6}, "Ge 4s": {"electrons_per_atom": 1.3, "centre_eV": -9.87, "lower_mark_eV": -11.1, "upper_mark_eV": -5.5}, "Ge 4p": {"electrons_per_atom": 3.3, "centre_eV": -3.83, "lower_mark_eV": -6.3, "upper_mark_eV": -1.3}}, "states_at_the_fermi_level_per_eV_per_atom": 0.31, "mean_states_per_eV_per_atom_in_ranges_from_the_fermi_level": {"−1.5 to 0 eV": 0.46, "−0.3 to 0 eV": 0.37, "0 to 0.3 eV": 0.29, "0 to 1.5 eV": 0.33}, "shares_at_the_fermi_level_percent": {"Hf 5d": 68, "Ge 4p": 13, "Cu 3d": 8, "Ge 4s": 1, "the rest": 10}, "states_at_the_fermi_level_per_eV_per_atom_of_its_element": {"Hf 5d": 0.64, "Cu 3d": 0.076, "Ge 4s": 0.007, "Ge 4p": 0.12}}, "ground_state": {"method": "r²SCAN", "program": "our DFT code", "energy_above_hull_meV_per_atom": 71, "magnetic_order": "none"}, "notes_on_the_results": {"notes": ["Within 1.5 eV of the Fermi level the density of states, per eV and atom and averaged over about 0.1 eV, is highest (0.67) at −1.10 eV. Within 1.5 eV of the Fermi level it is lowest (0.26) at +0.40 eV.", "The remaining notes are on the crystal's structure and ground state.", "The crystal's relaxation began in space group P6_3mc with 6 atoms in the primitive cell, and ended within 0.03 Å of the higher symmetry of space group P6_3/mmc.", "The crystal lies 71 meV per atom above another structure of this formula, one from the Materials Project in space group I4/mmm."]}, "run_times": {"this_property": ["Our DFT code, r²SCAN single point with density of states (6 atoms, 600 k-points, 3,610-point k-mesh for the density of states): 52 s on 4 vCPUs (Intel Xeon)."]}}